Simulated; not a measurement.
{"formula": "ZrPd12Bi3", "space_group": "P4/mmm", "property": "Bader charges", "method": {"name": "r²SCAN, with Bader's analysis of the density", "program": "our DFT code", "known_error": "In our tests on over 100 crystals, our DFT code's and VASP's mean charges of an element differed by 0.01 e in the median, and by about 0.3 e at most, in perchlorates, where our DFT code's match a calculation with all the electrons."}, "notes": ["Sites are numbered by element in the order of the structure's list, and are given only where an element's atoms differ by 0.05 e or more.", "A Bader charge is not an oxidation state: in a salt it's usually smaller, and in an alloy it also counts how the atoms share the space.", "Our own script averages the atoms' charges, and gives any maximum of the density on a bond between two like atoms of a non-metal or metalloid to those atoms.", "Electrons between the atoms, as in an electride, count as an atom's unless the density has a maximum there.", "The values leave out spin–orbit coupling."], "structure": {"cell": {"a": 4.068, "c": 16.387}, "sites": [["Zr", "1a", 0, 0, 0], ["Pd", "1c", 0.5, 0.5, 0], ["Pd", "1d", 0.5, 0.5, 0.5], ["Pd", "2h", 0.5, 0.5, 0.2454], ["Pd", "4i", 0, 0.5, 0.1175], ["Pd", "4i", 0, 0.5, 0.3728], ["Bi", "1b", 0, 0, 0.5], ["Bi", "2g", 0, 0, 0.2486]], "relaxed_in": "r²SCAN", "starting_structure": "a calculated one from the Alexandria database"}, "values": {"mean_charges_e": {"Zr": 1.83, "Pd": -0.31, "Bi": 0.62}, "charges_of_unlike_sites_e": {"Pd1": -0.5, "Pd2": -0.22, "Pd3": -0.24, "Pd4": -0.41, "Pd5": -0.22}, "mean_basin_volumes_Å3": {"Zr": 12.4, "Pd": 16.8, "Bi": 19.0}}, "ground_state": {"method": "r²SCAN", "program": "our DFT code", "energy_above_hull_meV_per_atom": 25, "magnetic_order": "none"}, "run_times": {"this_property": ["Our DFT code, r²SCAN single point with Bader charges (16 atoms, 768 k-points): 24 s on 16 vCPUs (AMD EPYC)."]}}